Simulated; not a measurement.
{"step": "Ti(N(CH3)2)3(Cp)* → Ti(cyclo[CCHCHCHCH])(N(CH3)2)3* + H*", "abbreviations": {"Cp": "cyclopentadienyl, C5H5"}, "face": "γ-TiAl(110)", "about": "Part of a network of reactions for the thermal atomic layer deposition of TiAl on itself. The slab was cut from the crystal at rev-vdW-DF2's lattice (a = 2.808, c = 4.064 Å), and is 8.4 Å thick, with its lowest 57% of atoms held and Al outermost. Its indices are those of the usual four-atom cell, whose a is √2 times that one. In rev-vdW-DF2 it had the lowest surface energy, by only 1 to 3%, of 8 endings of 5 low-index faces that aren't polar, each in its smallest cell, at chemical potentials midway between those of the film's equilibria with its two neighbouring solids. In rev-vdW-DF2's tests of this slab with Cl, CO and an adatom, a finer k-mesh than the energies' moved an energy of adsorption by up to 0.02 eV (1.3%), a wider cell (where the site was the same) by 0.02 eV (1.4%), and more held layers by 0.09 eV (6.0%), where the percentages are of those energies' mean size. The film is taken to be this form of the crystal, though it may grow in another, or be amorphous. The clean slab has no moment in rev-vdW-DF2, but r²SCAN+rVV10 has a magnetic state that is 5 meV an atom lower, which isn't used.", "method": "Plane-wave PAW DFT in our DFT code. rev-vdW-DF2 made the structures and vibrations, from starts that learned potentials proposed, and r²SCAN+rVV10, optB88-vdW and RPBE are single points on those structures. optB88-vdW is close kin to rev-vdW-DF2, so their agreement shows little, and RPBE has no dispersion, so it binds large fragments too weakly. A star marks what is adsorbed. Each fragment is alone in its cell on a clean face, where a film that grows is crowded and rough. Energies are electronic, with no zero-point energy unless they say so. The slab is Al64Ti48, with its lowest 64 atoms held, in a cell of 1.83 nm² by 27.5 Å, with a dipole correction. Its k-mesh is 2×2 shifted for structures and 2×2 shifted for energies, which are extrapolated from a Gaussian smearing of 0.2 eV. Each energy had a search for lower electronic states. rev-vdW-DF2's also tested for a magnet, and the other methods have spin only where it found one. Wavenumbers are with the slab held still, so by the reduced mass the stretch of a bond to one of its atoms is too low, by up to about half where that atom is much the lighter. Reactants and products are each at their lowest found, and apart, from runs that aren't among those timed here. For a metal complex that any cycle doses, a whole silane, H2, O2, O3 and N2O, that is only among the forms in which it lands from the gas. Free molecules and solids were relaxed in rev-vdW-DF2 too, in cells and meshes of their own, and each method has one cutoff for them and the slab. Atoms count as bonded within 1.22 times the sum of their covalent radii plus 0.1 Å, and hollows of different stacking aren't told apart.", "search": "The learned potential PET-MAD began 18 scans and 40 guesses with the bonds half made, and refined the lowest, which it also tried at 24 other places. Another learned potential climbed from 32 copies of the lowest tops. DFT tried 3 of the lowest paths, and a lower one may exist. Moves between sites and conformers are taken to be faster than the step. One calculator jumped between all these structures, which is the likely cause of any warning on its trajectory's energy.", "known_errors": ["Against 15 barriers of small molecules on Ru, Rh, Ir and NiAl, derived from measurements (three are those of functionals that match molecular beams, one of them RPBE), the mean absolute error was 0.41 eV (46% of the mean size) in rev-vdW-DF2, 0.50 (55%) in r²SCAN+rVV10, 0.35 (39%) in optB88-vdW and 0.16 (18%) in RPBE. On average rev-vdW-DF2 put the 7 from the gas 0.56 eV (77%) too low, the 5 splittings on the surface 0.29 eV (31%) too low and the 3 recombinations 0.28 eV (22%) too high. In rev-vdW-DF2, 29 differences between them of over 0.2 eV (0.87 on average) were 58% off, and 86% had the right sign. So rev-vdW-DF2 missed our pass mark (0.2 eV and 25%, with differences under 50% off and 85% right in sign). RPBE met it. Trends between faces are barely tested. No measured case had a halogen, a precursor or a large ligand, or was on Mo or a silicide.", "In all 26 whole reactions that were checked against tabulated enthalpies (of metal halides, carbonyls and RuO₄), all four methods put the way from the gaseous precursor to the film too far uphill, by a mean 1.6 to 1.9 eV a molecule (47% to 57% of the mean size). Their spread doesn't show this error, and how it's shared among the steps is unknown.", "A random 162 steps were searched again on PET-MAD alone, about three times as hard and from another seed. In rev-vdW-DF2 its top was over 0.1 eV lower (about 14% of a typical barrier) in 24, and that much higher in 11. Only 10 of the lower ones were converged saddles that lead to the products, and those were at most 0.5 eV lower.", "As a test of the program alone, VASP made r²SCAN+rVV10 single points on the same structures for 1099 steps of smaller fragments without spin. Its barriers differed from our DFT code's by a mean 0.004 eV (0.6% of their mean size), and by at most 0.03."], "outcome": "The top is a saddle that was converged on DFT's forces, with a negative curvature along its mode. DFT relaxations from its two sides gave the structures before and after it. Those could stop at 0.05 eV/Å, so either may be a shelf and no true minimum.", "top_above_the_reactants_eV": {"rev-vdW-DF2": 1.12, "r²SCAN+rVV10": 1.18, "optB88-vdW": 1.2, "RPBE": 1.71, "range": "0.59 eV, 45% of their mean size (0.08 eV without RPBE)"}, "top_above_the_free_molecule_eV": {"rev-vdW-DF2": 0.07, "r²SCAN+rVV10": 0.04, "optB88-vdW": 0.01, "RPBE": 2.25, "range": "2.24 eV, 378% of their mean size (0.06 eV without RPBE)", "signs": "too near zero to tell"}, "reaction_energy_eV": {"rev-vdW-DF2": -0.44, "r²SCAN+rVV10": -0.45, "optB88-vdW": -0.44, "RPBE": 0.02, "range": "0.47 eV, 139% of their mean size (0.01 eV without RPBE)", "signs": "too near zero to tell"}, "rates": {"about": "By transition-state theory, at kT/h over the highest in free energy of the top and the two sides, with no tunnelling, diffusion or count of equivalent paths. Where two fragments meet, a constant is per site, and is to be multiplied by both coverages. The adsorbate's atoms vibrate harmonically on a rigid slab, with imaginary modes and those under 50 cm⁻¹ raised to that, which understates the entropy of what is loosely bound.", "°C": [200, 300, 400], "forward": {"rev-vdW-DF2_zero_point_change_to_the_top_eV": -0.2, "rev-vdW-DF2_prefactor_over_the_top_at_300_°C_per_s": "1.4e+12", "log10_rate_constant_per_s": {"rev-vdW-DF2": [2.3, 4.1, 5.3], "r²SCAN+rVV10": [1.6, 3.5, 4.9], "optB88-vdW": [1.4, 3.4, 4.7], "RPBE": [-4.0, -1.2, 0.9], "range": [6.3, 5.3, 4.4], "range_without_RPBE": [0.9, 0.7, 0.6]}}, "backward": {"rev-vdW-DF2_zero_point_change_to_the_top_eV": -0.03, "rev-vdW-DF2_prefactor_over_the_top_at_300_°C_per_s": "3.6e+12", "log10_rate_constant_per_s": {"rev-vdW-DF2": [-3.8, -0.9, 1.1], "r²SCAN+rVV10": [-4.6, -1.6, 0.5], "optB88-vdW": [-4.7, -1.7, 0.5], "RPBE": [-5.3, -2.1, 0.1], "range": [1.5, 1.2, 1.0], "range_without_RPBE": [0.9, 0.8, 0.6]}}, "from_the_gas": {"about": "Of an ideal gas that is trapped at every collision, and then either leaves or takes this step, on 15 sites a nm².", "collisions_per_site_and_s_at_10_Pa": [5200.0, 4700.0, 4300.0], "log10_chance_per_collision": {"rev-vdW-DF2": [-7.8, -7.7, -7.6], "r²SCAN+rVV10": [-7.5, -7.5, -7.5], "optB88-vdW": [-7.2, -7.3, -7.2], "RPBE": [-31.0, -26.9, -24.0], "range": [23.8, 19.6, 16.8], "range_without_RPBE": [0.6, 0.4, 0.4]}}}, "in_rev-vdW-DF2": {"apart": {"Ti(N(CH3)2)3(Cp)*": "N to 1 Al", "Ti(cyclo[CCHCHCHCH])(N(CH3)2)3*": "Ti to 3 Al; N to 1 Al (×2); C to 1 Al (×2)", "H*": "H to 1 Al and 2 Ti"}, "along_the_path": {"before": {"eV_against_the_top_on_the_structures_mesh": -0.93, "parting_C35–H36_Å": 1.09, "bonded": "N to 1 Al (×2)"}, "top": {"eV_against_the_top_on_the_structures_mesh": 0.0, "parting_C35–H36_Å": 1.43, "bonded": "N to 1 Al (×2); C to 1 Al and 1 Ti; H to 1 Ti"}, "after": {"eV_against_the_top_on_the_structures_mesh": -0.81, "parting_C35–H36_Å": 2.97, "bonded": "N to 1 Al (×2); C to 1 Al; H to 2 Al and 1 Ti"}}, "at_the_top": {"bonds_to_the_slab_Å": {"N15–Al(s)": [2.09], "N24–Al(s)": [2.08], "C35–Al(s)": [2.23], "C35–Ti(s)": [2.53], "H36–Ti(s)": [1.85]}, "own_bonds_Å": {"Ti1–N6": 1.94, "C2–N6": 1.46, "N6–C7": 1.45, "Ti1–N15": 2.13, "C11–N15": 1.48, "N15–C16": 1.48, "Ti1–N24": 2.18, "C20–N24": 1.48, "N24–C25": 1.49, "Ti1–C29": 2.35, "Ti1–C31": 2.41, "C29–C31": 1.41, "Ti1–C33": 2.41, "C31–C33": 1.41, "Ti1–C35": 2.45, "C33–C35": 1.46, "Ti1–C37": 2.32, "C29–C37": 1.42, "C35–C37": 1.46}, "bader_charge_e": -1.65, "bader_charges_e": {"Ti1": 1.79, "C2": 0.33, "N6": -1.1, "C7": 0.35, "C11": 0.28, "N15": -1.29, "C16": 0.25, "C20": 0.28, "N24": -1.3, "C25": 0.29, "C29": -0.14, "C31": -0.13, "C33": -0.18, "C35": -0.62, "C37": -0.2}, "work_function_eV": {"clean": 4.27, "with_it": 3.18}, "d_band_centre_of_the_bonded_atoms_when_clean_eV": 1.13, "moment_of_the_cell_μB": 0.36, "largest_move_of_a_slab_atom_Å": 0.41, "wavenumbers_cm-1": "790i 55 58 62 79 90 97 114 127 140 149 155 172 176 188 199 209 212 222 232 243 251 260 263 275 304 318 325 332 351 369 372 423 426 504 518 544 546 565 616 779 788 795 818 845 870 873 883 931 974 994 1004 1028 1036 1051 1055 1060 1062 1072 1083 1088 1103 1116 1117 1123 1141 1180 1184 1226 1252 1332 1375 1377 1383 1391 1399 1399 1403 1412 1415 1417 1420 1426 1432 1435 1439 1440 1445 1446 1454 1460 1486 2838 2853 2858 2879 2883 2889 2891 2895 2911 2947 2948 2953 2996 3002 3011 3028 3042 3077 3090 3094 3116 3133", "structure_Å": "Ti1 0.00 0.00 3.15; C2 0.88 -0.74 5.79; H3 1.86 -0.55 6.28; H4 1.00 -1.65 5.17; H5 0.15 -0.97 6.58; N6 0.46 0.40 4.99; C7 0.29 1.55 5.85; H8 -0.04 2.44 5.29; H9 1.24 1.82 6.36; H10 -0.45 1.35 6.65; C11 -1.54 2.66 2.89; H12 -1.56 3.69 2.49; H13 -2.49 2.18 2.63; H14 -1.48 2.73 3.99; N15 -0.39 1.92 2.32; C16 0.82 2.74 2.60; H17 1.66 2.42 1.97; H18 0.62 3.80 2.34; H19 1.12 2.71 3.66; C20 2.34 -1.90 2.62; H21 1.79 -2.57 1.95; H22 3.42 -2.06 2.41; H23 2.18 -2.20 3.67; N24 1.99 -0.48 2.38; C25 3.07 0.30 3.03; H26 2.92 1.38 2.95; H27 3.14 0.04 4.10; H28 4.04 0.06 2.55; C29 -1.41 -1.78 3.76; H30 -1.26 -2.31 4.69; C31 -2.28 -0.67 3.56; H32 -2.88 -0.18 4.32; C33 -2.20 -0.31 2.20; H34 -2.74 0.51 1.72; C35 -1.31 -1.20 1.46; H36 -0.24 -0.47 0.86; C37 -0.80 -2.08 2.51; H38 -0.12 -2.92 2.36; Al(s) -0.46 1.70 0.24; Al(s) 1.90 -0.17 0.33; Ti(s) -0.50 -0.91 -0.92; Al(s) -2.87 -1.91 0.04"}}, "notes": ["Ti(N(CH3)2)3(Cp)* is taken as it lands from the gas, with no full bond from its Ti to the slab. A form with one may be much lower, and may be the one in which it lands on another face.", "Whatever has over nine atoms other than H is in a wider cell than the rest. Each energy is taken against its own cell's clean slab.", "In RPBE the reactant lies above the free molecule at this structure, so that method's rates here mean little."], "doubts": ["Some of these results are doubtful; see the notes after them."], "notes_on_the_results": {"doubts": ["The top has a moment, but r²SCAN+rVV10 would make the whole slab a magnet. So that method ran without spin, and its energy includes rev-vdW-DF2's change with spin, of -0.01 eV.", "The top has a moment in RPBE that differs from rev-vdW-DF2's by over 2 μB, so that energy may include the slab's own magnetism."]}, "run_times": ["a search for a fragment's poses with the learned potential PET-MAD (150 atoms): 1,693 s on 16 vCPUs (AMD EPYC).", "a search for a step's saddles with the learned potential PET-MAD (150 atoms): 3,161 s on 16 vCPUs (AMD EPYC).", "rev-vdW-DF2 search for a saddle and its ends in our DFT code, with the learned potential PET-MAD choosing the steps, 2 runs (150 atoms): 2,050 to 5,219 s each on 16 vCPUs (AMD EPYC).", "rev-vdW-DF2 relaxation of a slab in our DFT code (112 atoms): 58 s on 16 vCPUs (AMD EPYC).", "rev-vdW-DF2 single point on a slab in our DFT code, with a search for lower electronic states, 4 runs (112 to 150 atoms): 32 to 2,091 s each on 16 vCPUs (AMD EPYC, Intel Xeon).", "r²SCAN+rVV10 single point on a slab in our DFT code, with a search for lower electronic states, 2 runs (112 to 150 atoms): 96 to 350 s each on 16 vCPUs (AMD EPYC, Intel Xeon).", "optB88-vdW single point on a slab in our DFT code, with a search for lower electronic states, 2 runs (112 to 150 atoms): 53 to 730 s each on 16 vCPUs (AMD EPYC).", "RPBE single point on a slab in our DFT code, with a search for lower electronic states, 2 runs (112 to 150 atoms): 35 to 1,601 s each on 16 vCPUs (AMD EPYC, Intel Xeon).", "searches for saddles and their ends with a learned potential, and not DFT (150 atoms): 29 s on one shared H100.", "rev-vdW-DF2 force constants of an adsorbate by finite differences in our DFT code, 7 runs (150 atoms): 1,305 to 5,295 s each on 16 vCPUs (AMD EPYC, Intel Xeon)."]}